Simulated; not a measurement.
{"formula": "CrTiWO6", "space_group": "P4_2nm", "property": "lattice thermal conductivity", "of": {"temperature_K": 300}, "method": {"name": "the phonons' Boltzmann equation with three-phonon, four-phonon and isotope scattering but none by spins, and wave-like tunnelling between branches, on forces from r²SCAN+U", "program": "The DFT code, phono3py 4.13 and FourPhonon 1.3, with our own scripts for the force constants", "known_error": "In our test of r²SCAN near 300 K on 44 crystals that are bonded in three dimensions, it lay typically 13% above single crystals' measured values and 50% above polycrystals', and one in ten was off by a factor of 2. None of those was a metal or a magnet, or held hydrogen."}, "notes": ["Cr and W are ordered here on sites with like surroundings, over which a real sample may mix them at random. The conductivity is the ordered model's. Scattering by disorder is left out, so the disordered alloy's may be several times lower, above all where it mixes unlike masses.", "The conductivity is a mean over directions, for the perfect lattice as it is at 0 K, whether or not that survives to this temperature.", "The force constants were fitted to the forces in 78 randomly displaced supercells, with Born charges found by perturbation theory with PBEsol+U, on the crystal as relaxed in that, with a U of 2.8 eV on Cr and 6.2 eV on W.", "The forces are those of the ferromagnetic state that was calculated, at 0 K. Heat that the spins carry is left out, and so is their scattering of phonons. That scattering would lower the lattice's part, above all where the spins are disordered. In our test at 300 K, MnF₂, MnO and MnTe, and NiO and Fe₂O₃ with a U, came out at 0.7 to 1.4 times their measured conductivities, but Cr₂O₃ at 3.4 times.", "The strongest bonds set the cubic forces' share, which says little of a loosely held atom.", "The carriers' medians are weighted by the heat that each mode carries, and that of the free path needn't be the product of the other two. These medians follow whichever modes still carry the heat, so more scattering can raise them.", "Branches are counted from the lowest at each wavevector.", "The phonons' mesh has 405 wavevectors, and a listed mode's share of the heat is that of all its equivalent wavevectors together. The modes nearest Γ also stand for the longer waves that the mesh misses, so their shares, and those of the lowest frequencies, depend on the mesh.", "Tunnelling between branches is in the conductivity, and is left out of the shares of the heat and of the medians.", "The heat capacity and the diffusivity too are the vibrations' alone.", "Wavevectors q are in the reciprocal axes of the conventional cell.", "The values leave out spin–orbit coupling.", "The remaining notes are on the crystal's structure and ground state.", "The gap in r²SCAN+U may be too narrow, but a U on Mo or W can also open a gap in a crystal that is really a metal.", "The magnetic orders were compared without spin–orbit coupling, which is strong on W, and can change which is lowest.", "r²SCAN+U can choose the wrong magnetic order, or give one to a crystal that really has none."], "values": {"conductivity_W_per_m_K": 9.3, "conductivity_by_axis_W_per_m_K": {"a": 9.3, "b": 9.3, "c": 9.3}, "isotopically_pure_conductivity_W_per_m_K": 9.4, "conductivity_in_100_nm_grains_W_per_m_K": 5.6, "conductivity_by_axis_within_one_100_nm_grain_W_per_m_K": {"a": 5.8, "b": 5.8, "c": 5.2}, "frequency_below_which_heat_is_carried_in_100_nm_grains_cm-1": {"50%": 108, "90%": 276}, "percent_of_heat_by_the_lowest_three_branches_in_100_nm_grains": 52, "lattice_thermal_diffusivity_mm2_per_s": 3.3, "isochoric_heat_capacity_MJ_per_m3_K": 2.87, "heat_carriers": {"median_free_path_nm": 57, "median_speed_km_per_s": 3.5, "median_lifetime_ps": 14, "percent_of_heat_capacity_that_carries_half_the_heat": 0.5}, "frequency_below_which_heat_is_carried_cm-1": {"50%": 66, "90%": 213}, "percent_of_heat_by_frequency_cm-1": {"0 to 50": 31, "50 to 100": 35, "100 to 150": 20, "150 to 200": 4, "200 to 250": 4, "250 to 300": 3, "over 300": 4}, "percent_of_heat_by_branch": {"1": 33, "2": 16, "3": 20, "4": 6, "5": 9, "6": 2, "7 to 54": 14}, "modes_that_carry_the_most_heat": [{"branch": 3, "at": "q = (1/9, 0, 0)", "equivalent_wavevectors": 4, "frequency_cm-1": 55, "speed_km_per_s": 6.6, "lifetime_ps": 28, "percent_of_heat": 5.9}, {"branch": 1, "at": "q = (1/9, 0, 1/5)", "equivalent_wavevectors": 8, "frequency_cm-1": 41, "speed_km_per_s": 3.6, "lifetime_ps": 54, "percent_of_heat": 5.4}, {"branch": 1, "at": "q = (1/9, 0, 0)", "equivalent_wavevectors": 4, "frequency_cm-1": 35, "speed_km_per_s": 4.0, "lifetime_ps": 66, "percent_of_heat": 5.1}, {"branch": 1, "at": "q = (1/9, 1/9, 0)", "equivalent_wavevectors": 4, "frequency_cm-1": 32, "speed_km_per_s": 2.7, "lifetime_ps": 160, "percent_of_heat": 4.7}, {"branch": 1, "at": "q = (1/9, 1/9, 1/5)", "equivalent_wavevectors": 8, "frequency_cm-1": 44, "speed_km_per_s": 3.3, "lifetime_ps": 56, "percent_of_heat": 4.2}, {"branch": 3, "at": "q = (0, 0, 1/5)", "equivalent_wavevectors": 2, "frequency_cm-1": 58, "speed_km_per_s": 7.8, "lifetime_ps": 31, "percent_of_heat": 3.8}, {"branch": 1, "at": "q = (0, 0, 1/5)", "equivalent_wavevectors": 2, "frequency_cm-1": 31, "speed_km_per_s": 4.1, "lifetime_ps": 96, "percent_of_heat": 3.4}, {"branch": 2, "at": "q = (0, 0, 1/5)", "equivalent_wavevectors": 2, "frequency_cm-1": 31, "speed_km_per_s": 4.1, "lifetime_ps": 96, "percent_of_heat": 3.4}], "heat_capacity_weighted_anharmonic_linewidth_percent_of_frequency": 2.2, "cubic_forces_at_classical_thermal_displacements_percent_of_harmonic": 14, "four_phonon_percent_of_heat_carrying_phonons_scattering": 8, "tunnelling_percent_of_conductivity": 6}, "structure": {"cell": {"a": 4.573, "c": 9.117}, "sites": [["Cr", "2a", 0, 0, 0], ["Ti", "2a", 0, 0, 0.3384], ["W", "2a", 0, 0, 0.6665], ["O", "4c", 0.196, 0.196, 0.4956], ["O", "4c", 0.1961, 0.1961, 0.833], ["O", "4c", 0.2016, 0.2016, 0.167]], "relaxed_in": "r²SCAN+U (U = 1 eV on Cr, 1.4 eV on Ti and 3 eV on W)", "starting_structure": "a calculated one from the Alexandria database"}, "ground_state": {"method": "r²SCAN+U", "program": "dft", "energy_above_hull_meV_per_atom": 6, "magnetic_order": "ferromagnetic"}, "notes_on_the_results": {"notes": ["The conductivity would be 9% higher without four-phonon scattering, and unchanged in the relaxation-time approximation.", "Our own correction for the longest sound waves, which phono3py's mesh samples poorly, gives 17% of the conductivity.", "The grains' walls are taken to scatter every phonon. The conductivity in grains includes 0.60 W/(m K) of tunnelling, which was calculated again with the walls' scattering added to the modes' widths. The values by axis within one grain include tunnelling.", "Tunnelling isn't calculated again for the mean values without four-phonon scattering and with one isotope of each element, but is held at 0.60 W/(m K).", "By the fitted force constants, the lowest optical mode at Γ is 85 cm⁻¹, moving the atoms mostly perpendicular to c, with 71% of its kinetic energy on W and 27% on Ti; and the lowest mode of the waves that double the cell, at Z, is 66 cm⁻¹, moving the atoms mostly perpendicular to c, with 58% of its kinetic energy on W, 21% on Ti and 12% on O. A mode can be low because its atoms are heavy, so these shares needn't show which atom is held most loosely.", "A separate calculation of its harmonic spectrum, by frozen waves, found no imaginary mode at its own wavevectors."]}, "run_times": {"this_property": ["Drawing of randomly displaced supercells: 2 s on 4 vCPUs (AMD EPYC).", "r²SCAN+U single point, 82 runs (spin-polarised): from 20 s (54 atoms, 12 k-points) to 3.2 min (90 atoms, 3×3×3 k-mesh) on 16 vCPUs, summing to 66 min.", "PBEsol+U single point, 5 runs (18 atoms, spin-polarised): from 7 s (32 k-points, light settings) to 29 s (192 k-points) on 4 vCPUs (Intel Xeon), summing to 68 s.", "PBEsol+U search for the lowest filling of the orbitals, 2 runs (18 atoms, 18 k-points, spin-polarised, light settings): 7 to 37 s each on 4 vCPUs (Intel Xeon).", "PBEsol+U relaxation (18 atoms, 75 k-points, spin-polarised, 7 steps): 40 s on 4 vCPUs (AMD EPYC).", "PBEsol+U single point with band energies, 2 runs (18 atoms, 192 k-points, spin-polarised): 16 s (bands at 35 k-points) and 19 s (bands at 60 k-points) on 16 vCPUs (AMD EPYC).", "PBEsol+U single point with band energies (18 atoms, 192 k-points, bands at 7 k-points, spin-polarised): 30 s on 4 vCPUs (Intel Xeon).", "PBEsol+U DFPT permittivity and Born charges with their ground state (18 atoms, 72 k-points, further k-points of its own for the field's response, spin-polarised): 32 s on 16 vCPUs (AMD EPYC).", "phono3py and FourPhonon, phonon Boltzmann transport with three-phonon scattering and randomly sampled four-phonon processes, after a fit of force constants to given forces (18 atoms, 405 three-phonon q-points): 2.8 min on 16 vCPUs (AMD EPYC).", "Together these used 19 vCPU-hours."]}}